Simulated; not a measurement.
{"formula": "La2MgCoSn", "space_group": "P4/mmm", "property": "electric field gradients and quadrupole couplings", "method": {"name": "r²SCAN", "program": "dft", "known_error": "In our tests on 74 crystals, 83 quadrupole couplings of various elements lay typically 10% from the measured ones, and within 25% four times in five, though small ones can be far off."}, "notes": ["The gradients are for atoms at rest. Vzz is the tensor's principal value of largest size. A coupling is the size of eQVzz/h, for the isotope's tabulated quadrupole moment Q (Stone, IAEA, INDC(NDS)-0833, 2021).", "Spin–orbit coupling is left out, which can move the gradients at and beside Sn. In our tests it moved some heavy elements' by next to nothing, and Bi's in Bi₂Se₃ by over half.", "The remaining notes are on the crystal's structure and ground state.", "r²SCAN puts the magnetic metals Cr, Fe and Co too low in energy beside many of their compounds, so one that has been made can seem unstable, most of all where that element is among its competing phases."], "caution": "Some of these results are doubtful; see the notes after them.", "structure": {"cell": {"a": 5.15, "c": 5.029}, "sites": [["La", "2e", 0, 0.5, 0.5], ["Mg", "1a", 0, 0, 0], ["Co", "1b", 0, 0, 0.5], ["Sn", "1c", 0.5, 0.5, 0]], "relaxed_in": "r²SCAN", "starting_structure": "a calculated one from the Alexandria database"}, "values": {"sites": {"La": {"Vzz_1e21_V_per_m2": 19.9, "asymmetry": 0.62, "isotope": "139La", "quadrupole_coupling_size_MHz": 98.9, "highest_NQR_line_MHz": 20.3}, "Mg": {"Vzz_1e21_V_per_m2": -4.14, "asymmetry": 0.0, "isotope": "25Mg", "quadrupole_coupling_size_MHz": 19.9, "highest_NQR_line_MHz": 5.97}, "Co": {"Vzz_1e21_V_per_m2": -13.1, "asymmetry": 0.0, "Vzz_axis": "along c (towards a neighbouring Mg)", "isotope": "59Co", "quadrupole_coupling_size_MHz": 133, "highest_NQR_line_MHz": 28.5}, "Sn": {"Vzz_1e21_V_per_m2": -9.23, "asymmetry": 0.0}}}, "ground_state": {"method": "r²SCAN", "program": "dft", "energy_above_hull_meV_per_atom": 134, "magnetic_order": "none"}, "notes_on_the_results": {"notes": ["By Löwdin's projections, Co's d orbitals hold 8.12 electrons, and dxy + dx²−y² − (dxz + dyz)/2 − dz² is −0.19, with z along the axis of Vzz. These counts move charge from anions to cations, so they compare only between sites with like neighbours, and to about 0.03 electron. A positive imbalance makes Vzz more positive, but uneven p orbitals, which aren't counted, often outweigh it.", "At La, Mg and Sn, a coarser mesh of k-points may change the gradient by up to a quarter, or by 0.04 × 10²¹ V/m² where it is small."]}, "run_times": {"this_property": ["r²SCAN single point with electric field gradients, 2 runs (5 atoms): 18 s (1,400 k-points) and 31 s (2,816 k-points) on 4 vCPUs (AMD EPYC).", "r²SCAN single point (5 atoms, 640 k-points): 12 s on 4 vCPUs (AMD EPYC).", "Together these used 4.1 vCPU-minutes."]}}